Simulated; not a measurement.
{"title": "A matched pair for the selective deposition of Ru: Ru(EtCp)₂, with pyridine as the inhibitor, on Cu(111) and on SiOCH", "precursor": "Ru(EtCp)₂ [bis(ethylcyclopentadienyl)ruthenium]", "inhibitor": "pyridine", "co-reactant": "H₂ [hydrogen]", "series": ["Selective deposition: Ru(EtCp)₂ [bis(ethylcyclopentadienyl)ruthenium], after pyridine, on two surfaces. The first is each member in turn, and the second is methylated amorphous SiO₂ (a model of SiOCH), with 2.8 Si–CH₃ and 1.4 OH per nm²", "Selective deposition: each precursor, after pyridine, on two surfaces. The first is bare Cu(111), and the second is methylated amorphous SiO₂ (a model of SiOCH), with 2.8 Si–CH₃ and 1.4 OH per nm²", "Selective deposition: Ru(EtCp)₂ [bis(ethylcyclopentadienyl)ruthenium], after each inhibitor, on two surfaces. The first is bare Cu(111), and the second is methylated amorphous SiO₂ (a model of SiOCH), with 2.8 Si–CH₃ and 1.4 OH per nm²"], "method": "Plane-wave PAW DFT, on periodic slabs. Learned potentials quenched any glass and proposed the poses and paths, and r²SCAN+rVV10 refined the lowest, so it gives the structures, bond lengths and charges. The other functionals' energies are single points on those structures, with hybrids only where the slab has a gap. A lower pose or path may exist, and only a few sorts of first reaction were searched. On a layer those were up to three sorts at what is left of the surface, and one attack on the inhibitor.", "known_errors": "Such calculations failed our test of whether they predict a measured selectivity. A kinetic rule, which we fixed beforehand, turned their energies into a call of growth on one surface, on the other, or with no selectivity. It was right for 22 of 50 published cases (44%), where always saying “no selectivity” is right for 25. Of the 25 selective cases it got 6 and had 3 backwards, and it called 9 of the other 25 selective. Where all the functionals agreed it was right for 19 of 38. On 24 further cases it got 11, as does that same guess. This tests the slabs, the energies and that rule together, and says nothing of any one energy's accuracy. The simpler comparisons of rates that are given here weren't tested themselves, and neither they nor the methods' agreement should be read as a forecast of whether or where a film grows. Each surface is one small, ideal patch, which is taken to stay as it is. A rate is that of the most reactive site that was found, however scarce, so a face with few such sites can seem as reactive as one with many. Steps, grain boundaries, dirt, later reactions, the precursor's decomposition in the gas and the growth of nuclei are left out, so a ratio of first steps' rates isn't a film's selectivity. This method's transition states missed our check against measurements: r²SCAN+rVV10 put 18 of 19, mostly of small molecules on silicon and metals, lower against the gas than experiments do, and was off by 0.38 eV on average (76% of their mean size, or 3.7 decades in a rate at 250 °C), and rev-vdW-DF2 by 0.30 eV (59%). A second check judged r²SCAN+rVV10's mean errors by pass marks that we fixed beforehand. Its measurements are mostly of small molecules, and its desorptions mostly of weakly bound ones, near 200 K. The 55 free-energy barriers to desorption from metals were 22% off, mostly too high, which passes, but is no better than guessing one value for all (rev-vdW-DF2 was 30% off, mostly too low, and misses). Without Au and Ag r²SCAN+rVV10's error is 32%, which would miss. The 31 on bare oxides and graphite were 18% off, which passes (rev-vdW-DF2 was 29% off, and misses). The 20 prefactors of desorption were 1.5 decades off, mostly too high, which only just passes, but is no better than guessing one value for all. The 16 free-energy barriers to a first reaction on metals were 26% off, mostly too low, which misses (rev-vdW-DF2 was 26% off, mostly too low, and misses). The 14 free-energy barriers to a layer's decomposition on metals were 51% off, mostly too high, which misses, and is no better than guessing one value for all (rev-vdW-DF2 was 50% off, and misses). The worst was four times too high, in a perfect layer that left its fragments no free site, and 3 more layers gave no value. The 10 chances that a precursor reacts at a collision were 4.2 decades off, too high in 8, which misses, and is no better than guessing one value for all (rev-vdW-DF2 was 4.0 decades off, too high in 8, and misses). About half of those references are our estimates from the dose that saturates a face, whereas the calculation is for its best site. The 12 chances that H₂ or CH₄ reacts at a collision with a metal were 1.6 decades off, too high in 12, which passes (rev-vdW-DF2 was 1.0 decades off, too high in 10, and passes). The 43 full layers' densities were 27% off, which misses. On metals the outcome was right for 42 of 43 molecules that react on heating, and 18 of 27 that leave whole, which misses. Another 5 of its slowest cases hadn't ended. No rate was checked for a precursor of Mo, Ru or Hf, on a native oxide, or for any precursor on a layer. The SiOCH slab may not be in its lowest form. ", "definitions": "Energies are electronic ones, in eV, with no zero-point term. A binding energy, a top and a reaction energy count from the surface and the molecule apart, and are negative where they lie lower. A reaction's top is its highest saddle, or what stands in for one, and its products may lie higher still. Its barrier is that top above the whole molecule's bound state, as it's given. No barrier was searched between that state and the gas or a path's start, so the desorption barrier is taken as the binding's size. A reaction's values are those of the site where its path was followed, and its product may lie lower at another. A table of the fastest reaction's rates takes each method's own fastest at each temperature. But on a layer each reaction's way in from the gas was followed too, and gives the top where it's the harder step. A layer's loss counts from the intact layer, with any co-reactant apart. It's that of one of the better-held molecules, so a weaker one may go sooner, and the last ones later. A method that has no value for it is given r²SCAN+rVV10's in the fates. Those and the uptakes are a freshly dosed layer's, before any co-reactant. A star marks what is bound to the surface, and ·H a molecule or ligand that has taken up a hydrogen.", "rates": {"about": "Rates are by transition-state theory, from each named method's energies on r²SCAN+rVV10's structures, with a value for each temperature. The spread is the range of the methods' logarithms. rev-vdW-DF2 and optB88-vdW are close kin, so their agreement shows little. Gases are ideal, with their translation, rigid rotation, symmetry number and spin. Calculated vibrations are r²SCAN+rVV10's harmonic ones, of the whole molecule and of the surface's light atoms that it engages. A small imaginary one counts as real, and any under 50 cm⁻¹ is raised to that. Estimated vibrations come from a rule of ours, which turns a gas's rigid motions into soft vibrations and is fitted to calculated ones, so their prefactors are only typical ones. On 919 calculated states, most of them outside that fit, it misses the free energy's thermal part by 12% on average (about 13-fold in a rate at 280 °C), and by far more with bulky ligands, so it's shifted to match a like calculated state where there is one. For a bulky precursor that is bonded or reacting on an insulator's layer, that shift instead comes from fits of ours to how tightly its structure is held, made on about 4,000 calculated states. With each face left out in turn, they miss those states' thermal part by 5% on average (about threefold in a rate at 250 °C). They're less sure in the most crowded states, and at a top that is no saddle. On a conductor's layer the same fits are used, and are less sure, since they were made on insulators. They're corrected there by half of their mean miss on the clean face, for that precursor or else for others. Every site is taken to cover 0.2 nm², to match the calculated one, to ignore its neighbours and to trap each molecule that strikes it while it's empty. Desorption follows from that by detailed balance. “At once” marks a constant over kT/h, about 10¹³ s⁻¹, where this theory fails and no spread is given. A reaction's rate is how fast an unreacted site is converted for good, if that were its only reaction. A product can fall back until its by-product leaves, or until a further step uses it up, which is assumed to take a second. Only the time that a site spends unreacted is counted, so a rate can exceed that step's. A layer's group that leaves as a molecule counts as lost only once it's in the gas. An H atom that splits off an arriving molecule on a metal is assumed not to return. The rate includes the wait for a molecule, so it can't exceed the collisions, and methods that all reach that limit may still differ on the barrier. Tunnelling, other conformers and a weakly bound molecule's free gliding are left out, so the spread isn't the whole error. These are single steps on an ideal face, and not rates of growth.", "celsius": [150, 250, 350], "pressures_Pa": {"precursor": 10, "inhibitor": 100, "co-reactant": 100}}, "surfaces": {"Cu(111)": {"is": "bare Cu(111)", "work_function_eV": {"r²SCAN+rVV10": 4.93}}, "SiOCH": {"is": "methylated amorphous SiO₂ (a model of SiOCH), with 2.8 Si–CH₃ and 1.4 OH per nm²", "note": "This is one patch of 1.5 nm² of one glass, whose sites differ from each other and from other patches'. It has strained small rings, and hollows about 5 Å deep. Its methyls are all on top, where a real low-k film also has them inside, and often pores.", "slab's_band_edges_from_the_vacuum_eV": {"r²SCAN+rVV10": {"highest_filled": -7.73, "lowest_empty": -1.43}, "HSE06-D3(BJ)": {"highest_filled": -8.57, "lowest_empty": -1.24}}}}, "precursor_on_the_clean_surfaces": {"Cu(111)": {"cell": "0.88 nm², 64 atoms before the gas, 4×4 k-points and 510 eV", "whole_molecule": {"held_by": "no bond or hydrogen bond, going by distances", "shortest_distances_Å": {"its H to the face's Cu": 2.29}, "bader_charge_of_the_bound_molecule_e": -0.06, "binding_energy_eV": {"r²SCAN+rVV10": -1.11, "rev-vdW-DF2": -0.88, "optB88-vdW": -1.16, "spread": "0.28 eV (25%)"}, "vibrations": "calculated", "desorption": {"log10_prefactor_per_second_at_250_C": 16.8, "log10_rate_constant_per_second": {"r²SCAN+rVV10": [4.1, 6.6, 8.2], "rev-vdW-DF2": [6.8, 8.8, 10.0], "optB88-vdW": [3.6, 6.1, 7.8], "spread": [3.2, 2.7, 2.2]}}}, "fastest_reaction_by_r²SCAN+rVV10_at_250_C": {"equation": "Ru(EtCp)₂ → C₁₄H₁₇Ru* + H*, by C–H scission", "doubts": ["Some of these results are doubtful; see the notes after them."], "sort": "scission of one of its C–H bonds", "lengths_at_its_top_Å": {"C–H, parting": 1.61}, "bader_charge_of_the_gas's_atoms_at_its_end_e": -0.65, "barrier_eV": {"r²SCAN+rVV10": 1.07, "rev-vdW-DF2": 1.22, "optB88-vdW": 1.33, "spread": "0.26 eV (24%)"}, "top_eV": {"r²SCAN+rVV10": -0.04, "rev-vdW-DF2": 0.34, "optB88-vdW": 0.17, "spread": "0.38 eV"}, "reaction_energy_eV": {"r²SCAN+rVV10": -1.02, "rev-vdW-DF2": -0.47, "optB88-vdW": -0.62, "spread": "0.55 eV (54%)"}, "vibrations": "calculated and estimated", "log10_prefactor_per_second_at_250_C": 12.4, "notes_on_the_results": {"doubts": ["By r²SCAN+rVV10 at 250 °C its H could return within a second, so its rate holds only if that H is carried off.", "On its path the molecule comes near its periodic image, so the values include that contact."]}}, "log10_rate_of_the_fastest_reaction_per_site_per_second": {"r²SCAN+rVV10": [1.4, 1.3, 1.0], "rev-vdW-DF2": [-2.8, -2.4, -2.1], "optB88-vdW": [-1.5, -0.8, -0.7], "spread": [4.2, 3.7, 3.1]}, "other_reactions": [{"equation": "Ru(EtCp)₂ → Ru(EtCp)* + EtCp*", "doubts": ["Its top is the highest structure on the lowest way through all that DFT's search calculated, and may be no true saddle.", "Some of these results are doubtful; see the notes after them."], "r²SCAN+rVV10": {"reaction_energy_eV": -0.8}, "notes_on_the_results": {"doubts": ["At 250 °C its product mostly falls back.", "On its path the molecule comes near its periodic image, so the values include that contact."]}}]}, "SiOCH": {"cell": "1.45 nm², 109 atoms before the gas, 1×1 k-points and 540 eV", "whole_molecule": {"held_by": "no bond or hydrogen bond, going by distances", "shortest_distances_Å": {"its C to the face's H": 2.1}, "bader_charge_of_the_bound_molecule_e": 0.03, "binding_energy_eV": {"r²SCAN+rVV10": -0.84, "rev-vdW-DF2": -0.77, "optB88-vdW": -1.1, "HSE06-D3(BJ)": -0.97, "ωB97M-V": -0.9, "spread": "0.33 eV (39%)"}, "vibrations": "calculated", "desorption": {"log10_prefactor_per_second_at_250_C": 17.3, "log10_rate_constant_per_second": {"r²SCAN+rVV10": [8.6, 10.3, 11.4], "rev-vdW-DF2": [9.3, 10.9, 11.9], "optB88-vdW": [5.5, 7.8, 9.3], "HSE06-D3(BJ)": [7.0, 9.0, 10.3], "ωB97M-V": [7.8, 9.6, 10.8], "spread": [3.8, 3.1, 2.6]}}}, "fastest_reaction_by_r²SCAN+rVV10_at_250_C": {"equation": "O–H* + Ru(EtCp)₂ → O–Ru(EtCp)* + EtCpH", "doubts": ["Some of these results are doubtful; see the notes after them."], "sort": "exchange of its EtCp with the face's O–H", "lengths_at_its_top_Å": {"O–H, parting": 1.24, "H–C, forming": 1.35, "Ru–O, forming": 2.17}, "barrier_eV": {"r²SCAN+rVV10": 2.02, "rev-vdW-DF2": 1.98, "optB88-vdW": 1.91, "HSE06-D3(BJ)": 2.21, "ωB97M-V": 2.35, "spread": "0.44 eV (22%)"}, "top_eV": {"r²SCAN+rVV10": 1.18, "rev-vdW-DF2": 1.2, "optB88-vdW": 0.81, "HSE06-D3(BJ)": 1.24, "ωB97M-V": 1.44, "spread": "0.63 eV (53%)"}, "reaction_energy_with_the_by_product_in_the_gas_eV": {"r²SCAN+rVV10": 1.98, "rev-vdW-DF2": 1.89, "optB88-vdW": 1.57, "HSE06-D3(BJ)": 1.96, "ωB97M-V": 2.02, "spread": "0.45 eV (23%)"}, "desorption_barrier_of_the_by_product_eV": {"r²SCAN+rVV10": 1.73, "rev-vdW-DF2": 1.62, "optB88-vdW": 1.71, "HSE06-D3(BJ)": 1.57, "ωB97M-V": 1.57, "spread": "0.16 eV (9%)"}, "vibrations": "calculated", "log10_prefactor_per_second_at_250_C": 12.2, "notes_on_the_results": {"doubts": ["A stretch of its way has no located saddle, and a higher one may lie there."]}}, "log10_rate_of_the_fastest_reaction_per_site_per_second": {"r²SCAN+rVV10": [-18.6, -14.5, -11.5], "rev-vdW-DF2": [-17.8, -13.6, -10.9], "optB88-vdW": [-13.9, -10.6, -8.3], "HSE06-D3(BJ)": [-18.7, -14.3, -11.4], "ωB97M-V": [-19.5, -15.1, -12.5], "spread": [5.6, 4.5, 4.2]}}}, "inhibitor_on_the_clean_surfaces": {"Cu(111)": {"cell": "0.88 nm², 64 atoms before the gas, 4×4 k-points and 510 eV", "whole_molecule": {"held_by": "1 bond between its N and the face's Cu", "shortest_distances_Å": {"its N to the face's Cu": 2.07}, "bader_charge_of_the_bound_molecule_e": 0.04, "binding_energy_eV": {"r²SCAN+rVV10": -0.98, "rev-vdW-DF2": -0.78, "optB88-vdW": -0.84, "spread": "0.20 eV (20%)"}, "vibrations": "calculated", "desorption": {"log10_prefactor_per_second_at_250_C": 16.4, "log10_rate_constant_per_second": {"r²SCAN+rVV10": [6.1, 8.1, 9.4], "rev-vdW-DF2": [8.5, 10.0, 11.0], "optB88-vdW": [7.7, 9.4, 10.5], "spread": [2.4, 1.9, 1.6]}}}, "fastest_reaction_by_r²SCAN+rVV10_at_250_C": {"equation": "pyridine → C₅H₄N* + H*, by C–H scission", "doubts": ["Some of these results are doubtful; see the notes after them."], "sort": "scission of one of its C–H bonds", "lengths_at_its_top_Å": {"C–H, parting": 1.57}, "bader_charge_of_the_gas's_atoms_at_its_end_e": -0.69, "barrier_eV": {"r²SCAN+rVV10": 1.07, "rev-vdW-DF2": 1.16, "optB88-vdW": 1.27, "spread": "0.20 eV (19%)"}, "top_eV": {"r²SCAN+rVV10": 0.09, "rev-vdW-DF2": 0.39, "optB88-vdW": 0.43, "spread": "0.34 eV"}, "reaction_energy_eV": {"r²SCAN+rVV10": -0.76, "rev-vdW-DF2": -0.35, "optB88-vdW": -0.32, "spread": "0.44 eV (58%)"}, "vibrations": "calculated", "log10_prefactor_per_second_at_250_C": 12.6, "notes_on_the_results": {"doubts": ["By r²SCAN+rVV10 at 250 °C its H could return within a second, so its rate holds only if that H is carried off."]}}, "log10_rate_of_the_fastest_reaction_per_site_per_second": {"r²SCAN+rVV10": [1.1, 1.2, 1.3], "rev-vdW-DF2": [-2.3, -1.6, -1.1], "optB88-vdW": [-2.8, -2.0, -1.4], "spread": [3.9, 3.2, 2.7]}}, "SiOCH": {"cell": "1.45 nm², 109 atoms before the gas, 1×1 k-points and 540 eV", "whole_molecule": {"held_by": "1 hydrogen bond between its N and the face's H", "shortest_distances_Å": {"its N to the face's H": 1.63}, "bader_charge_of_the_bound_molecule_e": 0.08, "binding_energy_eV": {"r²SCAN+rVV10": -0.84, "rev-vdW-DF2": -0.81, "optB88-vdW": -0.98, "HSE06-D3(BJ)": -0.92, "ωB97M-V": -0.82, "spread": "0.17 eV (20%)"}, "vibrations": "calculated", "desorption": {"log10_prefactor_per_second_at_250_C": 16.6, "log10_rate_constant_per_second": {"r²SCAN+rVV10": [7.7, 9.4, 10.6], "rev-vdW-DF2": [8.1, 9.7, 10.8], "optB88-vdW": [6.1, 8.1, 9.4], "HSE06-D3(BJ)": [6.7, 8.6, 9.9], "ωB97M-V": [8.0, 9.6, 10.7], "spread": [2.0, 1.6, 1.4]}}}, "reactions": "None was found, of the sorts that are searched."}}, "inhibitor_layers": {"Cu(111)": {"form": "a layer of C₅H₄N from pyridine, held by N–Cu and C–Cu bonds (pyridine → C₅H₄N* + ½ H₂)", "molecules_in_the_cell": 7, "molecules_per_nm2": 4.7, "height_Å": 5.3, "bonds_to_the_face": {"C–Cu": {"for_each_molecule": 1.7, "mean_Å": 2.06}, "N–Cu": {"for_each_molecule": 1.0, "mean_Å": 2.0}}, "share_of_the_face_hidden_from_above": 0.95, "widest_opening_from_above_Å": 1.0, "widest_opening_with_one_missing_Å": 2.7, "energy_of_adding_the_first_eV": {"r²SCAN+rVV10": -0.44, "rev-vdW-DF2": -0.2, "optB88-vdW": -0.22, "spread": "0.24 eV (55%)"}, "loss_by_H₂": {"equation": "C₅H₄N* + H₂ → pyridine + H*", "top_eV": {"r²SCAN+rVV10": 0.7, "rev-vdW-DF2": 0.84, "optB88-vdW": 0.93, "spread": "0.23 eV (33%)"}, "reaction_energy_with_the_by_product_in_the_gas_eV": {"r²SCAN+rVV10": -0.02, "rev-vdW-DF2": -0.15, "optB88-vdW": 0.01, "spread": "0.16 eV"}, "vibrations": "calculated", "log10_rate_per_molecule_per_second": {"r²SCAN+rVV10": [-3.8, -2.4, -1.3], "rev-vdW-DF2": [-5.6, -3.7, -2.5], "optB88-vdW": [-6.6, -4.6, -3.2], "spread": [2.8, 2.2, 1.9]}, "notes_on_the_results": {"doubts": ["This is of H₂'s binding. No bound state of the whole molecule was found."]}}, "notes_on_the_results": {"doubts": ["At 200 °C, with the inhibitor at 100 Pa and what it gives off at 0.1 Pa, this layer's free energy is about 0.8 eV a cell above that of a layer of 2 molecules, by r²SCAN+rVV10 and a lone molecule's thermal terms. So it would fill only with more of the inhibitor, or less of that gas."]}}, "SiOCH": {"no_layer": "No layer was built, since by r²SCAN+rVV10 the whole molecule leaves within a second even at 100 °C, and no reaction that was found would leave a lasting product within an hour at 1 kPa and up to 400 °C."}}, "precursor_on_a_full_layer": {"Cu(111)": {"note": "These take the layer as given, though r²SCAN+rVV10 doesn't show it to stay at 350 °C.", "cell": "1.48 nm², with 178 atoms in the slab and its layer, 2×2 k-points and a cutoff of 510 eV", "whole_molecule": {"held_by": "no bond or hydrogen bond, going by distances", "shortest_distances_Å": {"its Ru to an inhibitor's H": 3.03}, "height_of_its_Ru_above_the_undisturbed_layer's_highest_heavy_atom_Å": 3.4, "bader_charge_of_the_bound_molecule_e": 0.02, "binding_energy_eV": {"r²SCAN+rVV10": -0.63, "rev-vdW-DF2": -0.53, "optB88-vdW": -0.75, "spread": "0.22 eV (35%)"}, "vibrations": "estimated", "desorption": {"log10_rate_constant_per_second": {"r²SCAN+rVV10": [12.1, "at once", "at once"], "rev-vdW-DF2": ["at once", "at once", "at once"], "optB88-vdW": [10.6, 12.1, 13.0]}}}, "fastest_reaction_by_r²SCAN+rVV10_at_250_C": {"equation": "Ru(EtCp)₂ → C₁₄H₁₇Ru* + H*, by C–H scission", "doubts": ["Some of these results are doubtful; see the notes after them."], "sort": "scission of one of its C–H bonds", "lengths_at_its_top_Å": {"C–H, parting": 1.91}, "barrier_eV": {"r²SCAN+rVV10": 2.59, "rev-vdW-DF2": 2.74, "optB88-vdW": 2.74, "spread": "0.15 eV (6%)"}, "reaction_energy_eV": {"r²SCAN+rVV10": 1.51, "rev-vdW-DF2": 1.8, "optB88-vdW": 1.53, "spread": "0.29 eV (19%)"}, "vibrations": "estimated", "log10_prefactor_per_second_at_250_C": 12.5, "notes_on_the_results": {"doubts": ["By r²SCAN+rVV10 at 250 °C its H could return within a second, so its rate holds only if that H is carried off.", "The search moved inhibitors by up to 1.8 Å across the face, and the energies include that. No barrier to those moves was calculated, so the layer may block more than this shows."]}}, "log10_rate_of_the_fastest_reaction_per_site_per_second": {"r²SCAN+rVV10": [-24.2, -19.9, -17.0], "rev-vdW-DF2": [-27.1, -22.3, -19.0], "optB88-vdW": [-24.4, -20.1, -17.1], "spread": [2.9, 2.4, 2.0]}}}, "precursor_on_a_layer_with_one_molecule_missing": {"Cu(111)": {"note": "These take the layer as given, though r²SCAN+rVV10 doesn't show it to stay at 350 °C.", "cell": "1.48 nm², with 168 atoms in the slab and its layer, 2×2 k-points and a cutoff of 510 eV", "not_searched": ["The products of scission of its Ru–EtCp bond didn't keep their bonds as DFT relaxed them."], "whole_molecule": {"held_by": "no bond or hydrogen bond, going by distances", "shortest_distances_Å": {"its Ru to an inhibitor's H": 3.03}, "height_of_its_Ru_above_the_undisturbed_layer's_highest_heavy_atom_Å": 2.7, "bader_charge_of_the_bound_molecule_e": -0.01, "binding_energy_eV": {"r²SCAN+rVV10": -0.9, "rev-vdW-DF2": -0.79, "optB88-vdW": -1.12, "spread": "0.33 eV (37%)"}, "vibrations": "estimated", "desorption": {"log10_prefactor_per_second_at_250_C": 18.2, "log10_rate_constant_per_second": {"r²SCAN+rVV10": [8.9, 10.7, 11.9], "rev-vdW-DF2": [10.1, 11.7, 12.7], "optB88-vdW": [6.2, 8.5, 10.1], "spread": [3.9, 3.2, 2.6]}}}, "fastest_reaction_by_r²SCAN+rVV10_at_250_C": {"equation": "Ru(EtCp)₂ → C₁₄H₁₇Ru* + H*, by C–H scission", "doubts": ["Some of these results are doubtful; see the notes after them."], "sort": "scission of one of its C–H bonds", "lengths_at_its_top_Å": {"C–H, parting": 1.68}, "barrier_eV": {"r²SCAN+rVV10": 2.06, "rev-vdW-DF2": 2.25, "optB88-vdW": 2.26, "spread": "0.20 eV (10%)"}, "reaction_energy_eV": {"r²SCAN+rVV10": 0.54, "rev-vdW-DF2": 0.97, "optB88-vdW": 0.64, "spread": "0.43 eV (80%)"}, "vibrations": "estimated", "log10_prefactor_per_second_at_250_C": 12.4, "notes_on_the_results": {"doubts": ["By r²SCAN+rVV10 at 250 °C its H could return within a second, so its rate holds only if that H is carried off.", "Its saddle wasn't followed down to the reactants and the products."]}}, "log10_rate_of_the_fastest_reaction_per_site_per_second": {"r²SCAN+rVV10": [-14.7, -12.3, -10.6], "rev-vdW-DF2": [-18.2, -15.2, -13.0], "optB88-vdW": [-14.5, -12.1, -10.5], "spread": [3.7, 3.1, 2.5]}}}, "comparison": {"about": "These are calculated steps on ideal slabs, and no forecast of whether or where a film grows, even where the methods agree. A rule that we built on such steps called 22 of 50 published cases of selective deposition rightly (44%), where always saying “no selectivity” gets 25. What follows comes from the same states as the rates above. The precursor's uptake is how often an empty site gains it for at least a second. Where the bound molecule stays that long, every collision is assumed to count, less any that a calculated saddle before that state turns back. Otherwise it's the collisions times the chance of its likeliest reaction that leaves its central atom there. It has a range where a product can fall back or carry that atom off, or where the whole molecule, if it ignored its neighbours, would fill most sites but leaves within a second, as the further step that uses that state up takes a second or no time. Where r²SCAN+rVV10 has a by-product leave within that second, its calculated exit is the further step, and gives no range. By our own criterion the inhibitor stays where a lone molecule takes the layer's form within 100 s at 100 Pa, and then can't return to the gas within a second. A form that loses an H to a metal, or an acidic one to a bare metallic nitride's N or a metal's adsorbed O (whose hop to the metal is assumed), stays instead unless it's over 0.2 eV uphill in free energy, with that H adsorbed or gone as H₂ at 0.1 Pa, and always where we lack the H's energy. The layer is then taken to be complete, unless heat removes one of its molecules, or takes one over the top of a scission on a metal (other than a β hydrogen's), within a second, which may only thin it, and the precursor then has no rate. Nor has it where a form that wouldn't last crosses such a top, or loses one of two fragments other than H, sooner than it returns to the gas. Otherwise, where no form stays the surface is taken to be clean, though a few molecules may still break there, and where only another form does, whose layer wasn't calculated, the precursor has no rate. A layer is full by our own cut-off on what a further molecule gains, and a missing molecule's site is as it was before the inhibitor came. Further bonds, cross-links and reactions of a molecule's leftover ligands are left out, and only a few sorts of loss were searched. A form that has given off a by-product is assumed not to return, though on a hydroxylated oxide it might, by taking a neighbouring OH's proton.", "the_inhibitor's_fate": {"Cu(111)": {"note": "These leave out its decomposition, which has no calculated rate.", "r²SCAN+rVV10": ["stays but may not fill its layer", "stays only if its by-product can't return", "doesn't stay"], "rev-vdW-DF2": ["doesn't stay", "doesn't stay", "doesn't stay"], "optB88-vdW": ["doesn't stay", "doesn't stay", "doesn't stay"]}, "SiOCH": {"r²SCAN+rVV10": ["doesn't stay", "doesn't stay", "doesn't stay"], "rev-vdW-DF2": ["doesn't stay", "doesn't stay", "doesn't stay"], "optB88-vdW": ["doesn't stay", "doesn't stay", "doesn't stay"], "HSE06-D3(BJ)": ["doesn't stay", "doesn't stay", "doesn't stay"], "ωB97M-V": ["doesn't stay", "doesn't stay", "doesn't stay"]}}, "log10_of_the_precursor's_uptake_on_Cu(111)_over_that_on_SiOCH": {"without the inhibitor": {"r²SCAN+rVV10": ["16.4 to 22.8", 15.8, 12.6], "rev-vdW-DF2": ["12.1 to 15.0", 11.2, 8.9], "optB88-vdW": ["9.4 to 18.1", 9.8, 7.6], "spread": [7.8, 6.0, 5.0]}}, "at_250_C": {"the inhibitor": "By r²SCAN+rVV10, on Cu(111) the inhibitor stays only if its by-product can't return, and on SiOCH it doesn't stay. On Cu(111) the layer's form lasts only if the H that it loses is carried off. On Cu(111) H₂ removes a better-held molecule of the layer in about 10^2 s (C₅H₄N* + H₂ → pyridine + H*, +0.0 eV). What that leaves can differ from the calculated gap. On Cu(111) the full layer's free energy is about 1.2 eV a cell above that of the clean face, with its by-product at 0.1 Pa, so it may not fill. On Cu(111) no rate is given for the layer's loss by heat. By rev-vdW-DF2 and optB88-vdW, on Cu(111) it doesn't stay.", "without the inhibitor": "By r²SCAN+rVV10, on Cu(111) the precursor is taken up by reacting (Ru(EtCp)₂ → C₁₄H₁₇Ru* + H*, by C–H scission), at about 10^1 s⁻¹. On Cu(111) that holds only if the H that it loses doesn't return. On SiOCH the precursor is taken up by reacting (O–H* + Ru(EtCp)₂ → O–Ru(EtCp)* + EtCpH), at under 10^-10 s⁻¹. On SiOCH part of that reaction's way has no calculated top, so the rate may be too high. Its calculated uptake is at least tenfold faster on Cu(111) by all 3 methods."}}, "run_times": {"about": "Measured hours of all the calculations that this pair draws on, most of which other records share. A card is a GPU.", "programs": ["dft", "dft", "PET-MAD-S 1.6.0", "simple-dftd3 1.7"], "r²SCAN+rVV10": {"core_hours": 1241.23, "card_hours": 0.04}, "rev-vdW-DF2": {"core_hours": 135.11}, "optB88-vdW": {"core_hours": 165.28}, "HSE06-D3(BJ)": {"core_hours": 0.14, "card_hours": 0.04}, "ωB97M-V": {"core_hours": 0.31, "card_hours": 0.1}, "searches, and other runs": {"core_hours": 452.88, "card_hours": 0.17}}}